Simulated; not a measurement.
{"formula": "SrCo2P2", "space_group": "I4/mmm", "property": "surface energy and work function", "of": {"face": "(1 0 1)", "termination": "P, with Co at 0.35 Å beneath it as cut"}, "method": {"name": "r²SCAN on a slab", "program": "dft", "known_error": "In our r²SCAN tests on four faces of Fe and Ni, work functions were 0.25 to 1.0 eV too low, and Fe's mean surface energy matched measurement; other magnets' are untested."}, "notes": ["Those differ slightly, which adds to the error of any difference between the runs, and can by itself fail a check.", "The slab was started in the crystal's magnetic order, and no other was tried at the face.", "The surface stress is rough: in our test on one face of a metal, it went from 0.8 to 1.9 N/m with the mesh and the thickness.", "The moments are sizes, for each element's outermost atoms, however deep those lie. Each is within a sphere whose radius is about 0.4 of its atom's shortest bond, so a change in that bond at the face changes the value by that alone.", "The cut breaks 17.5 Sr–P (3.21 Å), 8.7 Co–Co (2.68 Å) and 8.7 Co–P (2.19 Å) bonds per nm², for the two new faces together.", "The slab is bare and stoichiometric. A learned potential (PET-OMat) chose its cut and starting positions, from which r²SCAN relaxed it. A reconstruction may have been missed, and no other thickness was tried.", "The remaining notes are on the crystal's structure and ground state.", "r²SCAN can give a metal moments that are too large, or that the real one lacks, and can choose the wrong order."], "caution": "The crystal's structure or ground state is in some doubt; see the notes after the results.", "structure": {"cell": {"a": 3.792, "c": 11.457}, "sites": [["Sr", "2a", 0, 0, 0], ["Co", "4d", 0, 0.5, 0.25], ["P", "4e", 0, 0, 0.3462]], "relaxed_in": "r²SCAN", "starting_structure": "a measured one from the Crystallography Open Database", "slab": {"atoms": 15, "thickness_A": 10.8, "surface_cell": {"a": 3.79, "b": 6.33, "gamma": 107.4}}}, "values": {"surface_energy_J_per_m2": 1.25, "work_function_eV": 4.37, "tensile_surface_stress_averaged_over_directions_N_per_m": 0.7, "outer_atoms_move_out_from_slab_middle_A": {"P": 0.0}, "moment_within_spheres_of_topmost_atoms_μB": {"Co": 1.02}, "their_moment_within_spheres_in_the_crystal_μB": {"Co": 0.57}}, "ground_state": {"method": "r²SCAN", "program": "dft", "energy_above_hull_meV_per_atom": 0, "magnetic_order": "ferromagnetic", "kind_of_order_is_decided_in_this_method": false}, "notes_on_the_results": {"notes": ["Another cut of this face gives 1.31 J/m².", "The remaining notes are on the crystal's structure and ground state.", "The magnetic order is undecided, since the lowest states are too close to rank with confidence."]}, "run_times": {"this_property": ["The learned potential PET-OMat, first guess at the structure, which DFT may not use (5 atoms): 8 s on 4 vCPUs (AMD EPYC).", "The learned potential PET-OMat, screening and relaxations of candidate slabs, 3 runs (at most 96 atoms): from 23 s (1 face) to 70 s (12 faces) on 16 vCPUs (Intel Xeon), summing to 2.0 min.", "r²SCAN relaxation in a fixed cell, 3 runs (spin-polarised, cell with vacuum): from 21 s (20 atoms, 49 k-points, 4 steps) to 65 s (20 atoms, 50 k-points, 6 steps) on 16 vCPUs (AMD EPYC), summing to 2.0 min.", "r²SCAN single point (20 atoms, 121 k-points, spin-polarised, cell with vacuum): 67 s on 16 vCPUs (AMD EPYC).", "r²SCAN single point, 7 runs (spin-polarised): from 35 s (5 atoms, 2,565 k-points) to 2.2 min (30 atoms, 72 k-points, cell with vacuum) on 16 vCPUs (AMD EPYC), summing to 7.6 min.", "r²SCAN relaxation in a fixed cell, with its SCF unconverged (30 atoms, 30 k-points, spin-polarised, cell with vacuum, 1 step): 20 min on 16 vCPUs (AMD EPYC).", "r²SCAN relaxation in a fixed cell (30 atoms, 30 k-points, spin-polarised, cell with vacuum, 6 steps): 34 min on 32 vCPUs (AMD EPYC).", "Together these used 27 vCPU-hours.", "These runs were for 4 cuts of its faces together."]}}